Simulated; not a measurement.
{"formula": "TlFeBr3", "space_group": "Pnma", "property": "a calculation that gave no result", "of": {"calculation": "magnetocrystalline anisotropy", "settings": {"functional": "r2SCAN", "self-consistent": false}}, "method": {"name": "magnetocrystalline anisotropy, for the crystal as relaxed in r²SCAN+U+rVV10 (U = 2.5 eV on Fe)", "program": "dft"}, "notes": ["The remaining notes are on the crystal's structure and ground state.", "In our tests on five chlorides and bromides, the gap in r²SCAN with a U was up to 1.5 eV too narrow.", "With spin–orbit coupling a gap in r²SCAN+U+rVV10 is usually too narrow, so it needn't be nearer the real one than the gap without.", "r²SCAN+U+rVV10 can choose the wrong magnetic order, or give one to a crystal that really has none."], "structure": {"cell": {"a": 9.253, "b": 3.98, "c": 14.958}, "sites": [["Tl", "4c", 0.0574, 0.25, 0.1717], ["Fe", "4c", 0.3398, 0.25, 0.9464], ["Br", "4c", 0.2252, 0.25, 0.7929], ["Br", "4c", 0.3256, 0.25, 0.5041], ["Br", "4c", 0.4743, 0.25, 0.1015]], "relaxed_in": "r²SCAN+U+rVV10 (U = 2.5 eV on Fe)", "starting_structure": "a calculated one from the Materials Project"}, "ground_state": {"method": "r²SCAN+U+rVV10", "program": "dft", "energy_above_hull_meV_per_atom": 0, "magnetic_order": "antiferromagnetic"}, "notes_on_the_results": {"notes": ["The anisotropy is not settled, since the spins' response to spin–orbit coupling comes out unstable. An unstable response may be the method's fault, or the calculated collinear order may be no minimum."]}, "run_times": {"this_calculation": ["r²SCAN single point with force-theorem magnetic anisotropy, stopped by an error, 3 runs (20 atoms, 24 k-points, spin-polarised): 72 s to 2.4 min each on 16 vCPUs (AMD EPYC), summing to 4.9 min."]}}